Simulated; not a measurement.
{"formula": "Ca2InN", "space_group": "Cmcm", "property": "Raman spectrum", "method": {"name": "harmonic modes at Γ, from force constants by perturbation theory in r²SCAN", "program": "The DFT code, with our own scripts for the modes and their symmetries", "known_error": "In our tests on 8 metals, half of 23 measured Raman lines were met within 2.1%, but three were 13 to 15% off."}, "notes": ["Only a few kinds of bond are examined in naming a mode's motion, so it may also stretch others.", "The lines' areas aren't calculated.", "The k-points can move a metal's low modes far: in our tests a denser mesh raised one by half in one metal, and made a large imaginary one real in another."], "caution": "Some of these results are doubtful; see the notes after them.", "structure": {"cell": {"a": 3.484, "b": 20.298, "c": 4.972}, "sites": [["Ca", "4c", 0, 0.1217, 0.25], ["Ca", "4c", 0, 0.281, 0.25], ["In", "4c", 0, 0.4617, 0.25], ["N", "4c", 0, 0.6995, 0.25]], "relaxed_in": "r²SCAN", "starting_structure": "a measured one from the Crystallography Open Database"}, "values": {"lines_allowed_by_symmetry": 12, "strongest_line_cm-1": null, "strongest_line_percent_of_area": null, "strongest_line_efficiency_1e-9_per_cm_per_sr": null, "total_efficiency_1e-9_per_cm_per_sr": null, "lines": [{"frequency_cm-1": 47, "symmetry": "B1g", "kinetic_energy_and_motion": "In 100%"}, {"frequency_cm-1": 107, "symmetry": "Ag", "kinetic_energy_and_motion": "In 100%"}, {"frequency_cm-1": 125, "symmetry": "B3g", "kinetic_energy_and_motion": "In 58%, Ca 41%"}, {"frequency_cm-1": 131, "symmetry": "B1g", "kinetic_energy_and_motion": "Ca 89%"}, {"frequency_cm-1": 167, "symmetry": "B3g", "kinetic_energy_and_motion": "Ca 57%, In 42%"}, {"frequency_cm-1": 173, "symmetry": "Ag", "kinetic_energy_and_motion": "Ca 92%"}, {"frequency_cm-1": 196, "symmetry": "B1g", "kinetic_energy_and_motion": "Ca 97%"}, {"frequency_cm-1": 255, "symmetry": "Ag", "kinetic_energy_and_motion": "Ca 98%"}, {"frequency_cm-1": 263, "symmetry": "B3g", "kinetic_energy_and_motion": "Ca 82%, N 18%; stretches Ca–N"}, {"frequency_cm-1": 347, "symmetry": "B3g", "kinetic_energy_and_motion": "N 80%, Ca 20%"}, {"frequency_cm-1": 355, "symmetry": "B1g", "kinetic_energy_and_motion": "N 86%; stretches Ca–N"}, {"frequency_cm-1": 483, "symmetry": "Ag", "kinetic_energy_and_motion": "N 90%; stretches Ca–N"}], "optical_modes_by_where_symmetry_allows_them": {"Raman": "4Ag + 4B1g + 4B3g", "infrared": "3B1u + 3B2u + 3B3u"}}, "ground_state": {"method": "r²SCAN", "program": "dft", "energy_above_hull_meV_per_atom": 0, "magnetic_order": "none"}, "notes_on_the_results": {"notes": ["In r²SCAN the crystal has no gap, so any laser would be in resonance.", "A separate calculation of its harmonic spectrum, by frozen waves, found no imaginary mode at its own wavevectors."]}, "run_times": {"this_property": ["r²SCAN DFPT Γ-point phonons with their ground state (8 atoms, 560 k-points): 13 min on 16 vCPUs (AMD EPYC)."]}}